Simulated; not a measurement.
{"material": "amorphous Al₆₄Y₃₆ oxide", "family": "silicate glasses and oxynitrides", "design": {"base": "Al", "second": "Y", "second_percent": 36, "third": null, "third_percent": 0, "fourth": null, "fourth_percent": 0, "nitrogen": 0}, "nominal_atomic_percent": {"Al": 25.6, "O": 60.0, "Y": 14.4}, "method": "One cell of this glass, which learned potentials quenched from the melt and DFT then relaxed. One cell's values scatter about the glass's. Springs kept the hot anions from pairing. So fast a quench leaves more disorder than a real glass has, and the composition may really crystallise or unmix. VASP then calculated the cells in r²SCAN+rVV10 at one k-point, without spin. A learned potential proposes how the ions follow a strain or a field, and directions in which it slides are pinned. That can leave one cell's modulus a fifth too high. The moduli are Voigt's averages, an upper bound. Neighbours are counted within 1.32 times the cation's usual distance to its three nearest anions, and their means are over the cations. The mean bond length averages each kind of bond's median. The formation energy is from the elements' crystals and molecules, with no correction. The electrons' responses are plain r²SCAN's. The spectrum is of independent electrons on a finer mesh, with the empty bands raised by HSE06's shift. Tauc's line is fitted where α is 30,000 to 200,000 per cm, and no gap is given where it ends well below the cells' lowest transitions. The index is at 633 nm, from ε∞ in a finite field, with that spectrum's dispersion.", "check_against_measurements": {"summary": "Against measurements on dense films and bulk glasses of oxides and oxynitrides, this method's mean error, and its root-mean-square error in a change, were: density 1% low and 5% (45 cases); Young's modulus 18% low and 21% (29 cases); index 1% high and 3% (34 cases); dielectric constant κ 3% low and 37% (76 cases); Tauc gap 13% low and 23% (31 cases, and 1 with no value). Over amorphous materials of all sorts, they were 1% high and 2% for 50 bond lengths, and 1% high and 13% for 53 coordination numbers. No formation energy or thermal conductivity was compared.", "properties": {"density": {"bar": "met", "least_change_taken_as_resolved": "12%"}, "Young's modulus": {"bar": "missed, with an error in a change of 21% (23% among films), against a bar of 11% and 64% for predicting no change", "least_change_taken_as_resolved": "26%"}, "refractive index": {"bar": "missed, with an error in a change of 4.1% among films, against a bar of 3.5% and 19% for predicting no change", "least_change_taken_as_resolved": "7%"}, "dielectric constant κ": {"bar": "missed, with an error in a change of 37% (45% among films), against a bar of 15% and 90% for predicting no change", "least_change_taken_as_resolved": "45%"}, "Tauc gap": {"bar": "missed, with an error in a change of 23%, against a bar of 9% and 39% for predicting no change", "least_change_taken_as_resolved": "26%"}, "mean bond length": {"bar": "missed, with an error in a change of 2.7% among films, against a bar of 2% and 22% for predicting no change", "least_change_taken_as_resolved": "4%"}, "mean coordination number": {"bar": "missed, with an error in a change of 13% (15% among films), against a bar of 10% and 69% for predicting no change", "least_change_taken_as_resolved": "17%"}}}, "atoms_in_the_cell": {"Al": 25, "O": 60, "Y": 15}, "density_g_per_cm3": 3.963, "youngs_modulus_gpa": 113.762, "mean_coordination": 5.225, "mean_bond_length_angstrom": 2.03, "formation_energy_ev_per_atom": -3.457, "static_dielectric_constant": 11.128, "refractive_index": 1.791, "tauc_gap_ev": 5.8, "bulk_modulus_gpa": 106.95, "shear_modulus_gpa": 43.003, "electronic_dielectric_constant": 3.141, "hse06_gap_between_levels_at_gamma_ev": 5.023, "failures": [], "structure_from_the_learned_potential": {"cubic_cell_side_angstrom": 10.759, "positions_angstrom": {"Al": [[4.613, 8.877, 3.361], [6.84, 9.288, 5.029], [10.266, 8.161, 4.846], [4.278, 0.563, 4.614], [5.825, 2.586, 5.434], [8.157, 7.701, 6.823], [0.949, 0.331, 4.915], [0.13, 7.879, 0.383], [4.278, 6.031, 8.653], [3.582, 4.451, 3.235], [3.571, 5.14, 0.544], [8.117, 7.03, 10.375], [7.184, 4.216, 3.037], [7.017, 9.206, 8.682], [0.618, 9.897, 8.683], [5.162, 7.928, 0.143], [3.79, 10.565, 1.448], [7.627, 2.63, 7.799], [1.358, 2.675, 2.491], [4.992, 2.596, 2.021], [1.511, 5.206, 9.514], [0.489, 7.703, 7.282], [0.182, 2.317, 7.397], [6.509, 5.147, 7.273], [3.103, 1.29, 7.047]], "O": [[3.603, 7.73, 4.207], [0.471, 6.303, 10.465], [2.908, 5.099, 4.672], [4.298, 1.808, 5.905], [3.092, 4.741, 8.738], [8.627, 5.418, 9.971], [7.001, 1.741, 6.45], [9.697, 6.823, 6.712], [8.024, 7.784, 8.77], [1.816, 8.788, 8.012], [10.175, 9.281, 7.444], [6.241, 8.169, 3.676], [2.379, 0.263, 0.614], [4.736, 3.844, 0.624], [7.702, 10.718, 4.532], [6.741, 6.697, 6.512], [0.617, 0.906, 8.817], [9.19, 7.708, 0.827], [8.199, 3.073, 4.017], [0.117, 9.704, 4.191], [8.32, 5.038, 1.878], [4.539, 8.912, 1.49], [2.042, 4.328, 0.246], [5.052, 9.78, 5.167], [0.426, 3.749, 9.132], [1.972, 2.564, 7.255], [7.624, 10.751, 9.185], [5.512, 9.102, 9.583], [6.504, 2.607, 9.12], [7.459, 5.617, 4.158], [3.985, 6.682, 7.025], [9.227, 1.969, 7.985], [5.329, 4.356, 3.364], [1.104, 8.258, 1.8], [0.578, 2.175, 0.955], [8.757, 2.87, 0.041], [0.096, 9.459, 10.301], [3.647, 10.449, 3.198], [4.007, 6.656, 10.336], [5.553, 4.229, 6.098], [7.982, 4.262, 7.289], [2.542, 0.058, 5.78], [6.742, 2.901, 1.833], [0.457, 4.145, 2.94], [5.884, 5.408, 8.859], [7.134, 9.287, 6.897], [5.496, 1.699, 3.787], [4.999, 1.027, 1.045], [9.207, 0.236, 1.537], [3.168, 2.873, 2.598], [3.663, 0.96, 8.655], [8.502, 8.358, 5.09], [3.282, 5.785, 2.143], [1.07, 6.137, 7.959], [1.135, 1.25, 3.459], [1.152, 7.714, 5.594], [10.196, 6.77, 3.729], [6.64, 7.087, 0.599], [10.747, 3.964, 6.374], [10.682, 1.139, 6.038]], "Y": [[1.729, 6.829, 3.323], [5.339, 6.146, 4.873], [10.198, 4.3, 0.747], [8.109, 7.152, 2.713], [3.182, 8.593, 6.274], [9.67, 4.618, 4.544], [2.072, 2.143, 10.026], [5.534, 0.794, 9.68], [7.831, 1.255, 2.856], [9.39, 0.99, 10.204], [9.762, 5.115, 8.133], [6.917, 4.138, 10.663], [2.221, 4.679, 6.664], [8.753, 0.222, 6.481], [0.542, 10.455, 1.887]]}}, "structure_relaxed_by_dft": {"cubic_cell_side_angstrom": 10.754, "positions_angstrom": {"Al": [[4.61, 8.879, 3.357], [6.845, 9.293, 5.014], [10.252, 8.14, 4.864], [4.262, 0.562, 4.613], [5.816, 2.574, 5.44], [8.143, 7.695, 6.811], [0.944, 0.321, 4.918], [0.14, 7.879, 0.384], [4.268, 6.024, 8.656], [3.569, 4.442, 3.236], [3.562, 5.132, 0.547], [8.118, 7.028, 10.367], [7.178, 4.213, 3.032], [7.021, 9.21, 8.672], [0.634, 9.894, 8.681], [5.158, 7.93, 0.14], [3.786, 10.559, 1.444], [7.624, 2.63, 7.806], [1.351, 2.663, 2.485], [4.991, 2.592, 2.028], [1.501, 5.201, 9.512], [0.502, 7.7, 7.285], [0.187, 2.324, 7.398], [6.489, 5.139, 7.259], [3.097, 1.287, 7.05]], "O": [[3.608, 7.723, 4.204], [0.477, 6.3, 10.476], [2.907, 5.099, 4.675], [4.299, 1.792, 5.916], [3.083, 4.738, 8.742], [8.628, 5.417, 9.958], [6.997, 1.745, 6.455], [9.697, 6.832, 6.689], [8.026, 7.784, 8.761], [1.831, 8.788, 8.006], [10.183, 9.274, 7.445], [6.246, 8.18, 3.658], [2.374, 0.274, 0.618], [4.727, 3.835, 0.624], [7.718, 10.726, 4.537], [6.734, 6.687, 6.501], [0.626, 0.909, 8.805], [9.194, 7.705, 0.825], [8.205, 3.077, 4.011], [0.122, 9.679, 4.206], [8.304, 5.041, 1.869], [4.538, 8.907, 1.491], [2.034, 4.317, 0.247], [5.054, 9.778, 5.153], [0.418, 3.742, 9.12], [1.978, 2.569, 7.259], [7.641, 0.007, 9.15], [5.52, 9.104, 9.583], [6.498, 2.612, 9.12], [7.448, 5.616, 4.15], [3.977, 6.672, 7.028], [9.23, 1.989, 7.987], [5.322, 4.356, 3.342], [1.114, 8.26, 1.8], [0.563, 2.165, 0.95], [8.743, 2.871, 0.049], [0.106, 9.457, 10.297], [3.635, 10.443, 3.196], [4.004, 6.652, 10.336], [5.536, 4.222, 6.083], [7.966, 4.26, 7.275], [2.54, 0.059, 5.776], [6.74, 2.9, 1.832], [0.452, 4.136, 2.934], [5.874, 5.4, 8.849], [7.127, 9.281, 6.889], [5.481, 1.705, 3.789], [5.004, 1.02, 1.051], [9.204, 0.229, 1.537], [3.161, 2.863, 2.596], [3.665, 0.956, 8.657], [8.485, 8.343, 5.078], [3.268, 5.774, 2.144], [1.059, 6.137, 7.97], [1.124, 1.244, 3.461], [1.161, 7.69, 5.595], [10.191, 6.759, 3.729], [6.635, 7.084, 0.588], [10.746, 3.963, 6.368], [10.679, 1.138, 6.043]], "Y": [[1.723, 6.831, 3.328], [5.338, 6.148, 4.848], [10.184, 4.302, 0.745], [8.113, 7.15, 2.714], [3.191, 8.579, 6.268], [9.662, 4.621, 4.545], [2.083, 2.149, 10.026], [5.541, 0.802, 9.673], [7.832, 1.253, 2.85], [9.416, 1.006, 10.211], [9.754, 5.108, 8.112], [6.907, 4.145, 10.665], [2.22, 4.685, 6.661], [8.748, 0.23, 6.501], [0.542, 10.443, 1.889]]}}, "run_times": ["melt and quench on the learned potential PET-MAD-S 1.6 (with VASP's single points, to correct its pressure), 6 runs (100 atoms): 6,286 to 6,564 s each on 4 vCPUs (AMD EPYC).", "r²SCAN+rVV10 relaxation in VASP, 6 runs (100 atoms): 388 to 1,142 s each on 16 vCPUs (AMD EPYC).", "r²SCAN response to a field in VASP, 4 runs (100 atoms): 1,423 to 3,495 s each on 16 vCPUs (AMD EPYC).", "r²SCAN+rVV10 force constants in VASP, 4 runs (100 atoms): 542 to 680 s each on 16 vCPUs (AMD EPYC).", "r²SCAN+rVV10 elastic constants in VASP, 6 runs (100 atoms): 676 to 1,004 s each on 16 vCPUs (AMD EPYC, Intel Xeon).", "HSE06 levels in VASP, 4 runs (100 atoms): 128 to 285 s each on 16 vCPUs (AMD EPYC, Intel Xeon).", "r²SCAN optical spectrum in VASP, 4 runs (100 atoms): 682 to 704 s each on 16 vCPUs (AMD EPYC)."]}